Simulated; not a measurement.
{"formula": "Cr2Rh9Cu", "space_group": "P4/mmm", "property": "altermagnetism and spin splitting", "method": {"name": "r²SCAN", "program": "dft", "known_error": "Its classing of a given order agreed with a second analysis for all 137 antiferromagnets in our tests, so it is as sure as the calculated order and structure."}, "notes": ["The remaining notes are on the crystal's structure and ground state.", "r²SCAN puts the magnetic metals Cr, Fe and Co too low in energy beside many of their compounds, so one that has been made can seem unstable, most of all where that element is among its competing phases.", "r²SCAN can give a metal moments that are too large, or that the real one lacks, and can choose the wrong order."], "values": {"is_altermagnet": false, "largest_spin_moment_within_a_sphere_μB": 2.59}, "structure": {"cell": {"a": 3.774, "c": 11.331}, "sites": [["Cr", "2g", 0, 0, 0.3297], ["Rh", "1c", 0.5, 0.5, 0], ["Rh", "2e", 0, 0.5, 0.5], ["Rh", "2h", 0.5, 0.5, 0.3346], ["Rh", "4i", 0, 0.5, 0.1679], ["Cu", "1a", 0, 0, 0]], "relaxed_in": "r²SCAN", "starting_structure": "a calculated one from the Alexandria database"}, "ground_state": {"method": "r²SCAN", "program": "dft", "energy_above_hull_meV_per_atom": 19, "magnetic_order": "antiferromagnetic"}, "notes_on_the_results": {"notes": ["In the calculated order, spins are opposed in all of the Cr–Cr pairs at 3.77 Å and in all at 3.86 Å. The real crystal's pattern can be another.", "It isn't an altermagnet, since a translation takes one spin's atoms to the other's, which makes the two spins' bands the same at every k-point. None of the orders that were searched is one."]}}